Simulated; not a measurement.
{"formula": "Ba3ZnTiWO9", "space_group": "P6_3mc", "property": "electronic permittivity and Born charges", "method": {"name": "HSE06 perturbation theory, with the ions held, on the structure from r²SCAN", "program": "dft", "known_error": "In our tests of HSE06 on 19 crystals without moments, the electronic permittivity was typically 2% from the measured one, and at worst 35% too low."}, "notes": ["The indices and the reflectance, at normal incidence, hold well below the gap and above the vibrations, and the polarisability is by Clausius and Mossotti's relation. A single permittivity is a mean over directions, and the single index and the reflectance follow from the mean electronic permittivity. The principal indices are listed lowest first, and the birefringence is their spread.", "Tensors have x along a and y in the plane of a and b, and a Born tensor is that of the atom at its site's listed position, with a row for each direction of the field. An element's sites are numbered in the structure's order.", "The structure's stability wasn't tested in HSE06.", "The values leave out spin–orbit coupling.", "The remaining notes are on the crystal's structure and ground state.", "In a wide-gap oxide of Ti, V, Nb, Ta, Mo or W, the gap in r²SCAN is typically 0 to 15% below the measured edge of absorption, by our tests."], "caution": "Some of these results are doubtful; see the notes after them.", "values": {"electronic_permittivity": 4.13, "refractive_index": 2.03, "principal_refractive_indices": [2.028, 2.028, 2.043], "birefringence": 0.015, "reflectance_below_the_gap": 0.116, "electronic_polarisability_Å3_per_formula_unit": 25.3, "electronic_permittivity_tensor": [[4.11, 0, 0], [0, 4.11, 0], [0, 0, 4.18]], "born_charges_e": [{"site": "Ba1", "mean": 2.76, "tensor": [[3.04, 0, 0], [0, 3.04, 0], [0, 0, 2.2]]}, {"site": "Ba2", "mean": 2.93, "tensor": [[2.92, 0, 0], [0, 2.92, 0], [0, 0, 2.96]]}, {"site": "Ba3", "mean": 2.82, "tensor": [[2.84, 0, 0], [0, 2.84, 0], [0, 0, 2.77]]}, {"site": "Zn", "mean": 3.14, "tensor": [[3.15, 0, 0], [0, 3.15, 0], [0, 0, 3.13]]}, {"site": "Ti", "mean": 4.19, "tensor": [[3.98, 0, 0], [0, 3.98, 0], [0, 0, 4.6]]}, {"site": "W", "mean": 6.41, "tensor": [[6.09, 0, 0], [0, 6.09, 0], [0, 0, 7.06]]}, {"site": "O1", "mean": -2.48, "tensor": [[-2.96, 0.68, 0.64], [0.68, -2.17, -0.37], [0.7, -0.4, -2.31]]}, {"site": "O2", "mean": -2.47, "tensor": [[-2.9, 0.69, -0.87], [0.69, -2.1, 0.5], [-1.03, 0.6, -2.41]]}, {"site": "O3", "mean": -2.47, "tensor": [[-2.58, 0.52, -0.44], [0.52, -1.98, 0.25], [-0.33, 0.19, -2.85]]}]}, "structure": {"cell": {"a": 5.81, "c": 14.192}, "sites": [["Ba", "2a", 0, 0, 0], ["Ba", "2b", "1/3", "2/3", 0.1476], ["Ba", "2b", "1/3", "2/3", 0.8382], ["Zn", "2a", 0, 0, 0.2413], ["Ti", "2b", "1/3", "2/3", 0.6022], ["W", "2b", "1/3", "2/3", 0.4017], ["O", "6c", 0.1717, 0.8283, 0.662], ["O", "6c", 0.1741, 0.8259, 0.3329], ["O", "6c", 0.4823, 0.5177, 0.4925]], "relaxed_in": "r²SCAN", "starting_structure": "a calculated one from the Materials Project"}, "ground_state": {"method": "r²SCAN", "program": "dft", "energy_above_hull_meV_per_atom": 9, "magnetic_order": "none"}, "notes_on_the_results": {"notes": ["Those differ slightly, which adds to the error of any difference between the runs, and can by itself fail a check.", "The field's k-mesh was a little too coarse. So HSE06's response is corrected by two thirds of the change that r²SCAN shows from that mesh to a converged one, since HSE06's electronic permittivity changed by about that share in our tests. Uncorrected, the mean electronic permittivity is 4.11."]}, "run_times": {"this_property": ["HSE06 single point (30 atoms, 9 k-points): 21 s on 16 vCPUs (AMD EPYC).", "HSE06 DFPT permittivity and Born charges with their ground state (30 atoms, 9 k-points): 7.8 min on 16 vCPUs (AMD EPYC).", "r²SCAN DFPT permittivity and Born charges with their ground state (30 atoms, 9 k-points): 65 s on 16 vCPUs (AMD EPYC).", "r²SCAN DFPT permittivity and Born charges with their ground state (30 atoms, 32 k-points, further k-points of its own for the field's response): 34 s on 16 vCPUs (AMD EPYC).", "Together these used 2.6 vCPU-hours."]}}